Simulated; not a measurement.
{"formula": "CaNi7O12", "space_group": "Im-3", "property": "relaxed structure and formation energy", "method": {"name": "r²SCAN+U (U = 2.4 eV on Ni)", "program": "dft", "known_error": "On oxides and halides with a U in our tests, it missed measured formation enthalpies by 0.03 eV per atom and volumes by 1% on average. Its competing phases and elements may have used one too. Put on one zero, their energies agreed within 0.13 meV per atom in nine of ten, but about one magnetic run in fifty ended in another state."}, "notes": ["The hull is built from a list of measured and predicted phases of these elements, in the same method. Most of those were relaxed by a learned potential and then loosely by DFT, which in a few left the potential's cell as it was.", "The energies of the metals with a U, and of O₂, F₂ and Cl₂, each have a shift that is fitted to measured formation enthalpies.", "The states at the Fermi level are averaged over about 0.1 eV.", "A label such as Ni1 counts that element's sites, in the structure's order.", "The formation energy is relative to fcc Ca, Ni's fitted energy and O₂'s fitted energy.", "Our list of phases has no other structure of this formula, so none was compared.", "r²SCAN+U can choose the wrong magnetic order, or give one to a crystal that really has none."], "caution": "Some of these results are doubtful; see the notes after them.", "structure": {"cell": {"a": 7.161}, "sites": [["Ca", "2a", 0, 0, 0], ["Ni", "6b", 0, 0.5, 0.5], ["Ni", "8c", 0.25, 0.25, 0.25], ["O", "24g", 0, 0.1789, 0.3116]], "relaxed_in": "r²SCAN+U (U = 2.4 eV on Ni)", "before_relaxation": {"source": "a calculated one from the Open Quantum Materials Database", "space_group": "Im-3", "cell": {"a": 7.168}, "sites": [["Ca", "2a", 0, 0, 0], ["Ni", "6b", 0, 0.5, 0.5], ["Ni", "8c", 0.25, 0.25, 0.25], ["O", "24g", 0, 0.1782, 0.3107]]}}, "values": {"formation_energy_eV_per_atom": -1.141, "energy_above_hull_meV_per_atom": 72, "band_gap_eV": 0.0, "states_at_fermi_level_per_eV_per_atom": 0.15, "unenhanced_sommerfeld_coefficient_mJ_per_K2_per_mol_of_atoms": 0.35, "density_g_per_cm3": 5.81, "volume_Å3_per_atom": 9.18, "magnetic_order": "ferromagnetic", "kind_of_order_is_decided_in_this_method": true, "net_moment_μB_per_formula_unit": 6.0, "dimensions_of_bonding": 3, "is_polar": false, "nearest_neighbours_Å": {"Ni–O": 1.86, "Ca–O": 2.57}, "neighbours": {"Ca": "12 O at 2.57 Å [CaO₁₂ icosahedron]", "Ni1": "8 O (4 at 1.86 and 4 at 2.67 Å) [NiO₄ square]", "Ni2": "6 O at 1.91 Å [NiO₆ octahedron]", "O": "4 Ni (1 at 1.86, 2 at 1.91 and 1 at 2.67 Å) and 1 Ca at 2.57 Å"}, "shortest_distances_of_other_pairs_Å": {"Ca–Ni": 3.1, "Ni–Ni": 3.1}, "lowest_mixture_of_other_formulas": [{"formula": "Ni7O8", "space_group": "Fm-3m", "share_of_atoms": 0.75, "formation_energy_eV_per_atom": -1.166, "structure_is_from": "our own calculations"}, {"formula": "CaO2", "space_group": "C2/c", "share_of_atoms": 0.15, "formation_energy_eV_per_atom": -2.259, "structure_is_from": "OQMD"}, {"formula": "O2", "share_of_atoms": 0.1}], "energy_above_that_mixture_meV_per_atom": 72}, "notes_on_the_results": {"notes": ["A learned potential took the relaxation's first steps, and DFT finished it. Its relaxation looked for no distortion of lower symmetry, except any that an order of spins or orbitals brings. A separate calculation of its harmonic phonons, in the same method, gave an imaginary mode. That may mean that the crystal would distort at 0 K, but in a metal or a magnet it can also be only an error of that calculation. These values are for the structure as given.", "Through its 12 O, Ca shares faces with 8 Ni, edges with 6 Ni, and corners with 12 Ni. Through its 8 O, Ni1 shares edges with 2 Ca and 12 Ni, and corners with 4 Ca. Through its 6 O, Ni2 shares faces with 2 Ca, edges with 6 Ni, and corners with 6 Ni (Ni–O–Ni 139°).", "The relaxed crystal is itself among the listed phases, one built by analogy.", "The Ni ions lie on a symmetry axis and, by a rough count from the net moment, may have their d level partly filled, and no run started from a Jahn–Teller distortion that alternates from ion to ion. So r²SCAN+U could have missed a gap that needs such a distortion, or an order of the orbitals or charges.", "Occupations of the d shells' natural orbitals, out of 1 for each spin, with U = 2.4 eV on Ni: Ni1, majority 1.00, 0.99 × 3, 0.67 and minority 1.00, 0.99 × 2, 0.38, 0.14; Ni2, majority 1.00, 0.99 × 2, 0.80 × 2 and minority 1.00, 0.99 × 2, 0.29 × 2.", "The electrons with a U may settle in several states, and this is the lowest that a search found in this cell.", "The crystal comes out as a metal with its U, which suits insulators: a U favours moments, and an order of charges or orbitals that would open a gap can be missed."]}, "run_times": {"relaxation_and_ground_state": ["The learned potential PET-OMat, first guess at the structure, which DFT may not use (20 atoms): 8 s on 4 vCPUs (AMD EPYC).", "r²SCAN+U single point, 24 runs (20 atoms): from 6 s (6×6×6 k-mesh, light settings) to 60 s (4×4×4 k-mesh, spin-polarised) on 4 vCPUs, summing to 7.2 min.", "r²SCAN+U single point, 9 runs (spin-polarised): from 10 s (20 atoms, 8×8×8 k-mesh) to 49 s (40 atoms, 108 k-points, light settings) on 16 vCPUs, summing to 3.9 min.", "r²SCAN+U search for the lowest filling of the orbitals, 3 runs (20 atoms, 3×3×3 k-mesh, spin-polarised, light settings): 10 to 42 s each on 4 vCPUs (AMD EPYC), summing to 90 s.", "r²SCAN+U relaxation, 2 runs (20 atoms, 6×6×6 k-mesh, spin-polarised): 13 s (5 steps) and 20 s (4 steps) on 16 vCPUs (AMD EPYC).", "r²SCAN+U single point, 3 runs (spin-polarised, light settings): from 25 s to 58 s (both of those: 40 atoms, 108 k-points) on 16 vCPUs (AMD EPYC), summing to 2.2 min.", "r²SCAN+U single point with band energies, 2 runs (20 atoms, 8×8×8 k-mesh, spin-polarised): 15 s (bands at 14 k-points) and 24 s (bands at 90 k-points) on 16 vCPUs (AMD EPYC).", "Together these used 2.5 vCPU-hours."]}}